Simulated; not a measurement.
{"formula": "GeI2", "space_group": "P-3m1", "property": "an insulator's band gap by Slater's half-occupation idea, a semilocal stand-in for GW", "method": {"name": "the DFT-1/2 method, starting from the crystal as relaxed in r²SCAN+rVV10", "program": "VASP 6.6.1; Quantum ESPRESSO 7.5 for the free atoms' tabulated potentials", "run_in": "PBEsol-1/2", "in_general": "Ferreira, Marques and Teles's method (2008) adds to PBEsol the change in an atom's potential on losing half an electron, cut off to give the widest gap. It is self-consistent, without spin–orbit coupling. Against Tran and Blaha's measured gaps (2017), ours average 0.3 eV too wide for 32 semiconductors (at worst 1.0), and too narrow for five wide-gap oxides (0.5), seven wide-gap halides (1.0), and copper(I) oxide and halides (0.9). Quantum ESPRESSO's atomic code gives that change in the potential, and VASP the levels. Our own scripts trim the change, add it to the PAW data, choose the shells and radii, and find the band edges.", "caveats": ["Its base functional and its rule for d shells were kept here partly because the alternatives overshot measured gaps further, and this crystal may have been among those compared."]}, "values": {"band_gap_in_PBEsol-1/2_in_eV": 3.08, "excess_of_the_least_direct_gap_over_the_band_gap_in_PBEsol-1/2_in_eV": 0.02}, "structure": {"cell": {"a": 4.223, "c": 6.895}, "sites": [["Ge", "1a", 0, 0, 0], ["I", "2d", "1/3", "2/3", 0.2534]], "relaxed_in": "r²SCAN+rVV10", "starting_structure": "a calculated one from the Materials Cloud three-dimensional crystals database, as copied in the data set Massive Atomic Diversity"}, "notes_on_the_results": {"notes": ["Band gap in PBEsol-1/2, by VASP, on the structure that r²SCAN+rVV10 gave: 3.08 eV, indirect, from a point near k = (0.08, 0.02, 0.48) to A. At their nearest, the two edges' k-points lie 0.16 Å⁻¹ apart. The least direct gap is 3.10 eV, at A. Here k is in the reciprocal axes of the conventional cell.", "In plain PBEsol, the valence top's projection on the atoms' orbitals is 72% I p and 27% Ge s. Half an electron was taken from each of I 5p and Ge 4s.", "The radii were scanned on a coarser k-mesh, where plain PBEsol gives a gap of 1.84 eV. Each shell was scanned with the other kept shells corrected. With I 5p's potential cut off at 1.76, 2.06 and 2.41 Å, the gap is 2.92, 3.08 and 2.88 eV, against 1.96 without it, so 2.04 Å was taken, at the peak of a curve through those. With Ge 4s's potential cut off at 0.75, 0.88 and 1.03 Å, the gap is 3.06, 3.08 and 3.06 eV, against 2.94 without it, so 0.87 Å was taken, at the peak of a curve through those.", "With the correction, the projection is 70% I p and 28% Ge s at the valence top, and 74% Ge p and 17% I s at the conduction bottom.", "Band gap in r²SCAN+rVV10 itself, by our DFT code in the ground state: 2.19 eV, indirect, from a point near k = (0.1, 0, 0.42) to A."]}, "run_times": {"this_calculation": ["VASP, PBEsol-1/2 ground state and band-edge search, with the coarser runs that choose the correction (3 atoms, 144 k-points): 76 s on 16 vCPUs (Intel Xeon)."]}}